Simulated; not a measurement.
{"formula": "ThO2", "space_group": "Fm-3m", "property": "the gap in a hybrid made for molecules, with unscreened exchange at long range", "method": {"name": "a long-range corrected hybrid, starting from the crystal as relaxed in r²SCAN", "program": "dft", "settings": {"hybrid": "CAM-B3LYP"}, "run_in": "CAM-B3LYP", "as_run": ["The DFT code calculated the crystal as relaxed in r²SCAN, with no atom moved, in CAM-B3LYP, which has 19% exact exchange at short range and 65% at long range, with parameters fitted to molecules."], "in_general": "CAM-B3LYP (Yanai et al., 2004) and LC-ωPBE (Vydrov and Scuseria, 2006) lack a crystal's screening. Spin–orbit coupling and zero-point motion are left out. Allowing for those, in our tests CAM-B3LYP's gaps were 1 to 3 eV too wide in semiconductors and main-group oxides, and LC-ωPBE's 4 to 5, reaching 5 and 7 with partly filled d shells. CAM-B3LYP was within about 1 eV in alkali halides and alkaline-earth fluorides. The DFT code gives the levels and the moments. Our own scripts find the band edges, taking levels between the k-mesh's points from a like hybrid of shorter range."}, "notes": ["The DFT code calculated the crystal as relaxed in r²SCAN, with no atom moved, in CAM-B3LYP, which has 19% exact exchange at short range and 65% at long range, with parameters fitted to molecules."], "values": {"band_gap_by_CAM-B3LYP_in_eV": 9.37}, "structure": {"cell": {"a": 5.602}, "sites": [["Th", "4a", 0, 0, 0], ["O", "8c", 0.25, 0.25, 0.25]], "relaxed_in": "r²SCAN", "starting_structure": "a measured one from the Crystallography Open Database"}, "notes_on_the_results": {"notes": ["Band gap (CAM-B3LYP): 9.37 eV, indirect, from a point near k = (0.52, 0.52, 0) to a point near k = (0.66, 0.66, 0). At their nearest, the two edges' k-points lie 0.22 Å⁻¹ apart. The least direct gap is 9.47 eV, at a point near k = (0.6, 0.6, 0). r²SCAN's own gap is 4.91 eV, and its least direct gap is 4.99 eV. Here k is in the reciprocal axes of the conventional cell."]}, "run_times": {"this_calculation": ["CAM-B3LYP single point (3 atoms, 5×5×5 k-mesh): 6 s on 16 vCPUs (Intel Xeon).", "The DFT code, double-range-separated hybrid single point with band energies (3 atoms, 5×5×5 k-mesh, bands at 5 k-points): 15 s on 16 vCPUs (AMD EPYC).", "Together these used 5.6 vCPU-minutes."]}}